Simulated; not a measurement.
{"formula": "Na3ScPu2Se6", "space_group": "C2/m", "property": "Bader charges", "method": {"name": "r²SCAN+rVV10, with Bader's analysis of the density", "program": "our DFT code", "known_error": "In our tests on over 100 crystals, our DFT code's and VASP's mean charges of an element differed by 0.01 e in the median, and by about 0.3 e at most, in perchlorates, where our DFT code's match a calculation with all the electrons."}, "notes": ["A Bader charge is not an oxidation state: in a salt it's usually smaller, and in an alloy it also counts how the atoms share the space.", "Our own script averages the atoms' charges, and gives any maximum of the density on a bond between two like atoms of a non-metal or metalloid to those atoms.", "The values leave out spin–orbit coupling.", "The remaining notes are on the crystal's structure and ground state.", "A partly filled 5f shell has several states in r²SCAN, and a calculation can end in one that is up to 0.1 eV per atom above the lowest, with another gap and another ranking of the magnetic orders.", "r²SCAN puts the filled 5f levels of plutonium too high and the empty ones too low, so the real gap may be much wider than r²SCAN's.", "r²SCAN+rVV10 can choose the wrong magnetic order, or give one to a crystal that really has none."], "caution": "The crystal's structure or ground state is in some doubt; see the notes after the results.", "structure": {"cell": {"a": 7.116, "b": 12.449, "c": 7.226, "beta": 109.45}, "sites": [["Na", "2a", 0, 0, 0], ["Na", "4g", 0, 0.3302, 0], ["Sc", "2d", 0, 0.5, 0.5], ["Pu", "4h", 0, 0.1661, 0.5], ["Se", "4i", 0.2609, 0, 0.7308], ["Se", "8j", 0.235, 0.342, 0.731]], "relaxed_in": "r²SCAN+rVV10", "starting_structure": "a calculated one from the Alexandria database"}, "values": {"mean_charges_e": {"Na": 0.86, "Sc": 1.82, "Pu": 1.72, "Se": -1.31}, "mean_basin_volumes_Å3": {"Na": 9.5, "Sc": 11.1, "Pu": 21.3, "Se": 36.6}}, "ground_state": {"method": "r²SCAN+rVV10", "program": "our DFT code", "energy_above_hull_meV_per_atom": 10, "magnetic_order": "ferromagnetic", "kind_of_order_is_decided_in_this_method": false}, "notes_on_the_results": {"notes": ["The remaining notes are on the crystal's structure and ground state.", "The ground state's moments on plutonium are the spins alone, without the orbital moments that spin–orbit coupling brings. The real moments on plutonium, and their order, may be quite different, or they may vanish.", "The magnetic order is undecided, since the lowest states are too close to rank with confidence."]}, "run_times": {"this_property": ["Our DFT code, r²SCAN+rVV10 single point with Bader charges (12 atoms, 192 k-points, spin-polarised): 76 s on 16 vCPUs (Intel Xeon)."]}}